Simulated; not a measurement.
{"formula": "Fe3CoRh12", "space_group": "P4/mmm", "property": "magnetic ground state among collinear orders", "method": {"name": "r²SCAN", "program": "dft", "known_error": "On metals of V to Ni other than oxides and halides in our tests, it told rightly whether a magnet has a net moment or is an antiferromagnet in 82 of 96, made strong magnets' net moments 14% too large on average, and gave moments to 13 of 22 that have no magnetic order. Its competing phases and elements may have used any of our builds. Put on one zero, their energies agreed within 0.13 meV per atom in nine of ten, but about one magnetic run in fifty ended in another state."}, "notes": ["The moments are spins alone, and a site's is that within a sphere whose radius is about 0.4 of its atom's shortest bond.", "A label such as Fe1 counts that element's sites, in the structure's order.", "Moments that are too large can reverse the polarisation's sign, as they do in iron.", "r²SCAN puts the magnetic metals Cr, Fe and Co too low in energy beside many of their compounds, so one that has been made can seem unstable, most of all where that element is among its competing phases.", "In our tests r²SCAN made most magnetic metals' net moments too large, a few by over half. A weak moment can be several times too large, and even a large one may not be real."], "caution": "Some of these results are doubtful; see the notes after them.", "values": {"magnetic_order": "ferrimagnetic", "kind_of_order_is_decided_in_this_method": false, "net_moment_μB_per_formula_unit": 8.03, "magnetisation_T": 0.44, "site_moments_μB": {"Fe1": -3.36, "Fe2": 3.37, "Co": 2.31, "Rh1": -0.24, "Rh2": 0.48, "Rh3": 0.34, "Rh4": -0.04, "Rh5": 0.49}, "spin_polarisation_at_fermi_level_percent": -5, "list_of_orders": [{"order": "the ground state's order (spins opposed in all of the Fe1–Fe2 pairs at 3.77 Å, none of the Fe1–Fe1 pairs at 3.77 Å and none of the Co–Fe2 pairs at 3.78 Å)", "energy_meV_per_magnetic_atom": -1.5}, {"order": "parallel spins", "energy_meV_per_magnetic_atom": 0}, {"order": "spins opposed in half of the Fe1–Fe2 pairs at 3.77 Å, none of the Fe1–Fe1 pairs at 3.77 Å and half of the Co–Fe2 pairs at 3.78 Å", "energy_meV_per_magnetic_atom": 13.6}, {"order": "Co opposed to Fe (spins opposed in none of the Fe1–Fe2 pairs at 3.77 Å, none of the Fe1–Fe1 pairs at 3.77 Å and all of the Co–Fe2 pairs at 3.78 Å)", "energy_meV_per_magnetic_atom": 31}]}, "structure": {"cell": {"a": 3.774, "c": 15.071}, "sites": [["Fe", "1a", 0, 0, 0], ["Fe", "2g", 0, 0, 0.2501], ["Co", "1b", 0, 0, 0.5], ["Rh", "1c", 0.5, 0.5, 0], ["Rh", "1d", 0.5, 0.5, 0.5], ["Rh", "2h", 0.5, 0.5, 0.25], ["Rh", "4i", 0, 0.5, 0.1252], ["Rh", "4i", 0, 0.5, 0.3764]], "relaxed_in": "r²SCAN", "starting_structure": "a calculated one from the Alexandria database"}, "ground_state": {"method": "r²SCAN", "program": "dft", "energy_above_hull_meV_per_atom": 24}, "notes_on_the_results": {"notes": ["By their coarse meshes of k-points, the list's energies can be several meV off.", "The polarisation is averaged over about 0.1 eV, and is negative since it favours the minority spin.", "The magnetic order is undecided, since the lowest states are too close to rank with confidence. One of them has a net moment of 16.6 μB per formula unit, and the values are for another. Spins are opposed in all of the Fe1–Fe2 pairs at 3.77 Å and in none of the Co–Co pairs at 3.77 Å.", "This is the lowest state found from 15 collinear starts. The list's distances and energies, per Fe or Co atom, are from rougher runs with fewer k-points, on the structure relaxed from parallel spins. With the two compared states relaxed and with the full k-points, this state lies 0.5 meV per Fe or Co atom below parallel spins. The list leaves out further states, from +42 up."]}}